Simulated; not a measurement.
{"formula": "Mg2Zr2Rh3", "space_group": "R-3m", "property": "orbital make-up of the electronic states", "method": {"name": "r²SCAN, with Löwdin's projections of the states", "program": "our DFT code", "known_error": "In our tests on 61 crystals, our DFT code and VASP agreed within 0.05 eV on a centre and 1 point on a share nine times in ten, but another choice of orbitals often changes a share by 10 to 60% of itself, and typically moves a centre by 0.1 eV, or by 0.3 for an early metal's d and 0.7 for a metal's p."}, "notes": ["Our DFT code projects the states on free atoms' orbitals, made orthogonal by Löwdin's method, and our own script averages over energy, so counts and shares are approximate.", "A shell's centre is the mean energy of the middle 80% of its filled states, over all its element's atoms, and its marks are the means around their 10% and 90% points. Its count includes its share of the bonds, so a formally empty shell has one too.", "Energies are from the Fermi level, and states are counted down to −12 eV, or −17 for Zr 4d. A shell may have gaps between its marks, so its centre is a mean and needn't be a level. Weight in a distant band can pull a mark far out, and the centre too.", "Densities of states are of both spins, and are converged to about 5%, except beside narrow peaks and in dips. Those at the Fermi level are averaged over about 0.1 eV, so beside a steep edge they take in its tail.", "The rest of the states lies in shells that aren't named, such as most elements' outer s, or in no orbital, as between the atoms. Most metals' empty p shells aren't projected on, so their neighbours' counts and shares take in part of that weight."], "values": {"filled_shells": {"Zr 4d": {"electrons_per_atom": 3.0, "centre_eV": -2.66, "lower_mark_eV": -4.4, "upper_mark_eV": -0.4}, "Rh 4d": {"electrons_per_atom": 8.5, "centre_eV": -2.72, "lower_mark_eV": -4.1, "upper_mark_eV": -1.4}}, "states_at_the_fermi_level_per_eV_per_atom": 0.51, "mean_states_per_eV_per_atom_in_ranges_from_the_fermi_level": {"−1.5 to 0 eV": 0.6, "−0.3 to 0 eV": 0.47, "0 to 0.3 eV": 0.45, "0 to 1.5 eV": 0.51}, "shares_at_the_fermi_level_percent": {"Zr 4d": 40, "Rh 4d": 22, "the rest": 38}, "states_at_the_fermi_level_per_eV_per_atom_of_its_element": {"Zr 4d": 0.72, "Rh 4d": 0.26}}, "structure": {"cell": {"a": 4.565, "c": 21.322}, "sites": [["Mg", "6c", 0, 0, 0.1318], ["Zr", "6c", 0, 0, 0.3833], ["Rh", "3a", 0, 0, 0], ["Rh", "6c", 0, 0, 0.2586]], "relaxed_in": "r²SCAN", "starting_structure": "a calculated one from the Alexandria database"}, "ground_state": {"method": "r²SCAN", "program": "our DFT code", "energy_above_hull_meV_per_atom": 41, "magnetic_order": "none"}, "notes_on_the_results": {"notes": ["Within 1.5 eV of the Fermi level the density of states, per eV and atom and averaged over about 0.1 eV, is highest (1.25) at the lower end of that range. Within 1.5 eV of the Fermi level it is lowest (0.33) at +0.45 eV."]}, "run_times": {"this_property": ["Our DFT code, r²SCAN single point with density of states (7 atoms, 9×9×9 k-mesh, 17×17×17 k-mesh for the density of states): 21 s on 16 vCPUs (AMD EPYC)."]}}